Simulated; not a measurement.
{"formula": "Nb5V2Mo4", "space_group": "C2/m", "property": "Bader charges", "method": {"name": "r²SCAN, with Bader's analysis of the density", "program": "our DFT code", "known_error": "In our tests on over 100 crystals, our DFT code's and VASP's mean charges of an element differed by 0.01 e in the median, and by about 0.3 e at most, in perchlorates, where our DFT code's match a calculation with all the electrons."}, "notes": ["Sites are numbered by element in the order of the structure's list, and are given only where an element's atoms differ by 0.05 e or more.", "A Bader charge is not an oxidation state: in a salt it's usually smaller, and in an alloy it also counts how the atoms share the space.", "Our own script averages the atoms' charges, and gives any maximum of the density on a bond between two like atoms of a non-metal or metalloid to those atoms.", "Electrons between the atoms, as in an electride, count as an atom's unless the density has a maximum there."], "values": {"mean_charges_e": {"Nb": 0.2, "V": 0.46, "Mo": -0.48}, "charges_of_unlike_sites_e": {"Nb1": 0.3, "Nb2": 0.16, "Nb3": 0.19, "Mo1": -0.4, "Mo2": -0.56}, "mean_basin_volumes_Å3": {"Nb": 16.5, "V": 12.3, "Mo": 17.8}}, "structure": {"cell": {"a": 16.444, "b": 3.177, "c": 7.04, "beta": 104.16}, "sites": [["Nb", "2a", 0, 0, 0], ["Nb", "4i", 0.2763, 0, 0.3609], ["Nb", "4i", 0.3645, 0, 0.819], ["V", "4i", 0.0856, 0, 0.4591], ["Mo", "4i", 0.1804, 0, 0.9058], ["Mo", "4i", 0.4551, 0, 0.2817]], "relaxed_in": "r²SCAN", "starting_structure": "a calculated one from the Alexandria database"}, "ground_state": {"method": "r²SCAN", "program": "our DFT code", "energy_above_hull_meV_per_atom": 70, "magnetic_order": "none"}, "run_times": {"this_property": ["Our DFT code, r²SCAN single point with Bader charges (11 atoms, 560 k-points): 13 s on 16 vCPUs (AMD EPYC)."]}}